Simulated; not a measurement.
{"formula": "AlTaO4", "space_group": "C2/m", "property": "core-level shift in X-ray photoemission", "of": {"line": "Ta 4f", "reference": "tantalum, in space group 229"}, "method": {"name": "r²SCAN without spin–orbit coupling, with a core electron taken out of one atom in a supercell of 72 atoms, and the valence electrons relaxed (ΔSCF). Our own script subtracts the reference crystal's result", "program": "VASP 6.6.1, with our DFT code and pydefect 0.10.1 for a charged supercell's images", "known_error": "In our tests on 16 lines of oxides with a gap, 11 shifts were 0.4 to 1.5 eV above the measured ones, by 1.1 on average, and the others, which were Ti's and those of the narrow-gap Bi₂O₂Se, were up to 0.8 below them."}, "notes": ["The hole leaves the supercell charged. The screening part includes a correction of +0.59 eV for its periodic images, with the electrons' permittivity of 3.4 to 3.8 that our DFT code gives in r²SCAN.", "Counted from the valence band's top, as the known error's measurements of such crystals are too, a shift tells as much of that top as of the atom's charge. Counted from the Fermi level, as most spectra are, the line would lie higher by up to that top's real distance from the conduction band. The top is r²SCAN's, whose error differs between kinds of state, so a small shift between two crystals with unlike tops may be the functional's.", "A positive shift is a higher binding energy than the reference's. The initial-state part is from the level's depth in the ground state, and the screening part is positive where the hole is screened less well than in the reference. Satellites, vibrations and surfaces are left out.", "The level's depth is from the crystal's own cell, and the screening part from two runs of the supercell with the same settings, with the hole and without. There the hole's atom is a species of its own, and the others may have softer PAW files.", "The reference was calculated at its measured structure.", "The remaining notes are on the crystal's structure and ground state.", "A real form can lie above another if it is made at high pressure or temperature. DFT can also misrank two forms, as r²SCAN puts rutile above anatase, and hcp Co above bcc.", "In a wide-gap oxide of Ti, V, Nb, Ta, Mo or W, the gap in r²SCAN is typically 0 to 15% below the measured edge of absorption, by our tests."], "values": {"binding_energy_from_the_valence_band_top_eV": 23.47, "binding_energy_shift_eV": 1.87, "initial_state_part_eV": -0.31, "screening_part_eV": 2.18, "counted_from": "the valence band's top", "reference_counted_from": "the Fermi level"}, "structure": {"cell": {"a": 12.13, "b": 3.778, "c": 6.457, "beta": 107.69}, "sites": [["Al", "4i", 0.201, 0, 0.3208], ["Ta", "4i", 0.1057, 0, 0.7335], ["O", "4i", 0.0576, 0, 0.3646], ["O", "4i", 0.1414, 0, 0.0261], ["O", "4i", 0.2623, 0, 0.642], ["O", "4i", 0.3585, 0, 0.2975]], "relaxed_in": "r²SCAN", "starting_structure": "a measured one from the Crystallography Open Database"}, "ground_state": {"method": "r²SCAN", "program": "our DFT code", "energy_above_hull_meV_per_atom": 7, "magnetic_order": "none"}, "notes_on_the_results": {"notes": ["The remaining notes are on the crystal's structure and ground state.", "The crystal lies 7 meV per atom above another structure of this formula, a measured one (COD 9004254) in space group Pbcn."]}, "run_times": {"this_property": ["Our DFT code, r²SCAN DFPT permittivity and Born charges with their ground state (12 atoms, 72 k-points, 288-point k-mesh for the field's response in a reduced basis): 2.4 min on 16 vCPUs (Intel Xeon).", "pydefect, image-charge correction: 2 s on 4 vCPUs (Intel Xeon).", "Its runs, timed or not, include those on its reference."]}}